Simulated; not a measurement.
{"formula": "Y5BiP4", "space_group": "R-3m", "property": "optical response and colour of a metal", "method": {"name": "r²SCAN", "program": "dft", "known_error": "In our tests on 21 metals, its reflectance near 633 nm missed the measured one by 4 percentage points in the median, but by 19 to 28 in copper, TiN and AuAl₂, and in an earlier test by 38 in VN."}, "notes": ["The spectrum is that of independent particles, without local fields or spin–orbit coupling. The free electrons' damping isn't calculated, but taken as 0.1 eV. The transitions between bands are smeared by 0.1 eV, and their lifetimes, which would smooth peaks and dips, are left out.", "A reflectance is a flat surface's at normal incidence, and the colour is that of its mirror reflection in daylight. They and ε are means over polarisations. The film is free-standing and has that mean ε, and the sunlight is AM1.5G. The sphere is far smaller than the wavelength, and a value for a range is a mean over photon energy.", "The lowest plasmon is taken as the first energy at which ε₁ rises through zero with an ε₂ under 2, or under 5 if that zero is sharp. The strongest peak of energy loss can lie far higher. Over 8 eV ε₁ often grazes zero, so the plasmon can be many eV wide, and another zero could have counted. Its energy hasn't been tested against measurement."], "structure": {"cell": {"a": 4.063, "c": 51.217}, "sites": [["Y", "3a", 0, 0, 0], ["Y", "6c", 0, 0, 0.2078], ["Y", "6c", 0, 0, 0.3962], ["Bi", "3b", 0, 0, 0.5], ["P", "6c", 0, 0, 0.0957], ["P", "6c", 0, 0, 0.3015]], "relaxed_in": "r²SCAN", "starting_structure": "a calculated one, made by putting other elements into a structure from the Materials Project or the Crystallography Open Database and relaxing it with the learned potential PET-OMat"}, "values": {"unscreened_plasma_energy_of_free_electrons_eV": 2.47, "least_unscreened_plasma_energy_over_polarisations_eV": 0.67, "polarisation_of_plasmon_and_onset": "across c", "lowest_plasmon_eV": 16.05, "interband_onset_eV": null, "reflectance_percent": {"450 nm": 36, "550 nm": 35, "633 nm": 36, "650 nm": 36}, "permittivity_at_633_nm": {"ε1": 8.2, "ε2": 9.7}, "interband_ε2": {"0.5 eV": 15, "0.75 eV": 21, "1 eV": 6.5, "1.25 eV": 4.7, "1.5 eV": 8.0, "2 eV": 9.5, "3 eV": 9.7, "5 eV": 9.0}, "colour_CIELAB": {"L*": 66, "a*": 0, "b*": 0, "C*": 0}, "sunlight_absorbed_by_an_opaque_piece_percent": 62, "daylight_through_a_10_nm_film_percent": 40, "width_of_hyperbolic_range_eV": 0.13, "absorption_of_a_small_sphere_in_water_um2_per_um3": {"400 to 700 nm": 12, "700 to 1350 nm": 7.1}, "mean_interband_ε2_from_800_to_2500_nm": 12}, "ground_state": {"method": "r²SCAN", "program": "dft", "energy_above_hull_meV_per_atom": 20, "magnetic_order": "none"}, "notes_on_the_results": {"notes": ["The free electrons' plasma energy is 2.47 eV (3.0 across c and 0.7 along c). The plasmon is given for light polarised across c, where the crystal conducts best. That polarisation's ε₁ first rises through zero at 1.12 eV, but with an ε₂ of 5.3 that is too damped to count as a plasmon. The lowest zero that is sharp, or has little loss, is the plasmon at 16.05 eV.", "Up to 8 eV, the mean ε₂ of the transitions between bands has local peaks of 24 at 0.7 eV and 10 at 3.2 eV. For light polarised across c, the ε₂ of the transitions between bands is already over 1 at 0.3 eV, the lowest energy that is looked at, so no onset is given. A clear window, in which it stays under 1 just above the plasmon, is looked for only where the plasmon lies under 5 eV.", "At 633 nm, depending on the polarisation, it reflects 34% across c and 39% along c, a contrast of 5 points.", "Between 0.5 and 5 eV, a small sphere of it in water absorbs with its most prominent peak at 1.08 eV, where its cross-section for each volume is 12 μm² per μm³ and ε is −1.3 + 6.0i for the polarisation that absorbs most. By 5 eV that cross-section has risen further, to 45. The sphere's plasmon needs ε₁ near −3.5 and a small ε₂.", "From 0.3 eV, the lowest energy that is looked at, to 0.43 eV the crystal is hyperbolic: ε₁ is negative for one polarisation and positive for another, and in both larger in size than ε₂. The loss matters least at 0.30 eV, where ε is −65 + 38i across c and 28 + 3.0i along c. Its upper end is set by the negative ε₁, and just beyond it ε is −19 + 20i across c."]}, "run_times": {"this_property": ["r²SCAN single point with independent-particle optics (10 atoms, 242 k-points, 121-point k-mesh for the optics, 139 bands, k·p interpolation between the k-points): 47 s on 4 vCPUs (AMD EPYC)."]}}